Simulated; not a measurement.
{"formula": "PtHg2", "space_group": "P4/mmm", "property": "relaxed structure and ground state", "method": {"name": "revPBE", "program": "dft", "in_general": "The crystal is relaxed with density functional theory in a plane-wave PAW code, using revPBE, a GGA functional, with spin. DFT starts from a learned potential's guess (PET-MAD or PET-OMat) where that lies near the starting structure, and from the starting structure too where the guess goes far. A few collinear magnetic orders are tried wherever a moment survives, and the relaxation keeps the starting symmetry unless such an order lowers it. All this is at 0 K, for perfectly ordered crystals, without zero-point energy, spin–orbit coupling, a Hubbard U or long-range dispersion forces."}, "structure": {"cell": {"a": 4.881, "c": 2.988}, "sites": [["Pt", "1a", 0, 0, 0], ["Hg", "2e", 0, 0.5, 0.5]], "relaxed_in": "revPBE", "starting_structure": "a measured one from the Crystallography Open Database", "before_relaxation": {"space_group": "P4/mmm", "cell": {"a": 4.687, "c": 2.913}, "sites": [["Pt", "1a", 0, 0, 0], ["Hg", "2e", 0, 0.5, 0.5]]}}, "values": {"volume_Å3_per_atom": 23.72, "density_g_per_cm3": 13.91, "formation_energy_eV_per_atom": 0.058, "band_gap_eV": 0.0, "magnetic_order": "none"}, "measured": ["Measured at an unlisted temperature: a = 4.687 Å and c = 2.913 Å (Monatshefte für Chemie 84, 211, 1953; COD 1523216). The relaxed volume is 11.2% larger."], "notes_on_the_results": {"notes": ["Relaxed PtHg₂: space group P4/mmm, 3 atoms in the primitive cell, 23.72 Å³ per atom, 13.91 g/cm³", "Neighbours: Pt has 8 Hg at 2.86 Å and 2 Pt at 2.99 Å. Hg has 4 Pt at 2.86 Å and 6 Hg (2 at 2.99 and 4 at 3.45 Å).", "Formation energy: 0.058 eV per atom, from fcc Pt (space group Fm-3m) and fcc Hg (space group Fm-3m; revPBE puts this form 1 meV per atom lower than α-Hg).", "Magnetism: no moments. No lower state came from starting with parallel spins.", "Band gap (revPBE): none, so it is a metal. The density of states at the Fermi level, averaged over about 0.1 eV, is 0.33 per eV per atom."]}, "run_times": {"this_calculation": ["revPBE single point, 4 runs (3 atoms): from 2 s (400 k-points, light settings) to 5 s (400 k-points, spin-polarised, light settings) on 4 vCPUs (AMD EPYC), summing to 12 s.", "revPBE relaxation, 2 runs (3 atoms): 11 s (576 k-points, 6 steps) and 53 s (2,940 k-points, 5 steps) on 4 vCPUs.", "revPBE single point with band energies (3 atoms, 576 k-points, bands at 284 k-points): 9 s on 4 vCPUs (Intel Xeon).", "Together these used 5.7 vCPU-minutes."]}}